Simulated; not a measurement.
{"material": "amorphous SrO on Ge", "family": "amorphous insulators on silicon, germanium and other cubic channels", "design": {"channel": "Ge", "host": "Sr", "guest": null, "share": 0.2, "nitrogen": 0}, "what": "one periodic stack of amorphous SrO and Ge(001), with two interfaces", "formula": "Sr61Ge88O77", "method": "A stack is periodic, with two abrupt interfaces on Ge(001), and has no native oxide, interlayer, hydrogen or fixed charge. The insulator has just enough extra anions to take the electrons of the faces' cut bonds. The insulator was melted and quenched between the faces by the learned potential PET-MAD, with every mass set to 25 u, under restraints that keep the channel whole, its back bonds free of anions, the anions apart and the film unpolarised. Then r²SCAN relaxed it for up to about eight steps at one k-point, with the channel's inner planes held, and lined up the two sides by the potentials at their atoms. The insulator's edges are medians over 6 cells of the glass alone, which PET-MAD quenched and r²SCAN relaxed. They are from PBE0 with 1/ε∞ of exact exchange, in one snapshot of PET-MAD's zero-point and 300 K vibrations. The channel's edges are HSE06's at r²SCAN's lattice, with the valence edge raised as spin–orbit coupling raises r²SCAN's. The code is our DFT code, but for the channel's lattice and spin–orbit shift and the glass's ε∞, which are VASP's.", "check_against_measurements": {"summary": "This method failed its check, against internal photoemission from one group on 12 channels and photoemission from seven groups on silicon. Between channels, a change in the insulator's conduction edge over the channel's valence edge was 0.68 eV off (root mean square), where 0.5 was allowed and predicting no change gives 0.70. A change of insulator was 0.69 eV off for electrons, against 0.64, and 0.87 for holes, against 0.92. Without silica, both were about twice as far off as predicting no change. Against internal photoemission, the conduction edges of insulators other than silica lay 0.5 eV too low on silicon, on average, and 0.5 eV too high on germanium. Barriers for holes were 0.7 eV too high on average, and Al₂O₃'s and HfO₂'s on silicon 0.9 to 2.3 eV too high. Nine of the alloy channels weren't compared, SiGe among them. The channel's gap, which the barrier for electrons subtracts, is unchecked, as are the density, the permittivity and the bonds.", "properties": {}}, "caveats": ["The potential feels no long-range field, and it sets where the ions near the interface end up, and so the interface's dipole. Melting eight pairs again in r²SCAN moved their mean barriers by up to 0.7 eV, and the standard errors leave that out.", "A stack has a gap if r²SCAN gives it over 0.3 eV at its one k-point. The others are averaged in, and the mean is unsound if they are the majority.", "By our own rule, a cell is partly crystallised if its cations' strongest Bragg peak is over half a perfect crystal's. Glassy ones have 0.15 to 0.4 of it, and some lie between.", "The hybrid's gaps of these glasses can miss those of real films by about 2 eV either way. Silica's is 9.9 eV against a measured 8.9 (Afanas'ev and Stesmans, 2000)."], "this_stack": {"electron_barrier_ev": 2.117, "hole_barrier_ev": 1.39, "r2scan_gap_at_one_k_point_ev": 0.683}, "mean_of_all_stacks": {"electron_barrier_ev": 1.593, "hole_barrier_ev": 1.914, "percent_with_a_gap": 100.0}, "partly_crystallised": false, "strongest_bragg_peak_of_the_cations": 0.209, "mean_atom_of_the_channel_faces": {"bonds_to_insulator_anions": 2.0, "bonds_to_insulator_cations": 0.0, "bonds_along_the_face": 0.0, "share_with_under_four_bonds": 0.0}, "largest_force_left_ev_angstrom": 0.396, "quench_ps": 13.8, "structure_from_learned_potential": {"lattice_angstrom": [[11.361, 0.0, 0.0], [0.0, 11.361, 0.0], [0.0, 0.0, 38.276]], "sites_fractional": [["Ge", 0.0009, 0.9901, 0.3706], ["Ge", 0.2797, 0.2566, 0.3753], ["Ge", 0.9891, 0.4826, 0.3729], ["Ge", 0.2704, 0.7735, 0.3723], ["Ge", 0.4883, 0.9932, 0.3726], ["Ge", 0.7726, 0.2692, 0.371], ["Ge", 0.4897, 0.478, 0.3726], ["Ge", 0.7704, 0.7765, 0.3709], ["Ge", 0.1337, 0.3704, 0.3378], ["Ge", 0.3805, 0.1267, 0.3339], ["Ge", 0.1324, 0.875, 0.3329], ["Ge", 0.3788, 0.6251, 0.3376], ["Ge", 0.6276, 0.3738, 0.3341], ["Ge", 0.8828, 0.1275, 0.3349], ["Ge", 0.627, 0.8815, 0.3347], ["Ge", 0.8787, 0.6256, 0.3359], ["Ge", 0.0061, 0.253, 0.2981], ["Ge", 0.2524, 0.004, 0.2968], ["Ge", 0.0019, 0.7504, 0.2975], ["Ge", 0.2513, 0.5018, 0.2992], ["Ge", 0.5035, 0.2511, 0.2968], ["Ge", 0.7528, 0.0052, 0.2976], ["Ge", 0.5019, 0.75, 0.2986], ["Ge", 0.751, 0.5029, 0.2979], ["Ge", 0.125, 0.125, 0.2597], ["Ge", 0.375, 0.375, 0.2597], ["Ge", 0.125, 0.625, 0.2597], ["Ge", 0.375, 0.875, 0.2597], ["Ge", 0.625, 0.125, 0.2597], ["Ge", 0.875, 0.375, 0.2597], ["Ge", 0.625, 0.625, 0.2597], ["Ge", 0.875, 0.875, 0.2597], ["Ge", 0.0, 0.0, 0.2226], ["Ge", 0.25, 0.25, 0.2226], ["Ge", 0.0, 0.5, 0.2226], ["Ge", 0.25, 0.75, 0.2226], ["Ge", 0.5, 0.0, 0.2226], ["Ge", 0.75, 0.25, 0.2226], ["Ge", 0.5, 0.5, 0.2226], ["Ge", 0.75, 0.75, 0.2226], ["Ge", 0.125, 0.375, 0.1855], ["Ge", 0.375, 0.125, 0.1855], ["Ge", 0.125, 0.875, 0.1855], ["Ge", 0.375, 0.625, 0.1855], ["Ge", 0.625, 0.375, 0.1855], ["Ge", 0.875, 0.125, 0.1855], ["Ge", 0.625, 0.875, 0.1855], ["Ge", 0.875, 0.625, 0.1855], ["Ge", 0.0, 0.25, 0.1484], ["Ge", 0.25, 0.0, 0.1484], ["Ge", 0.0, 0.75, 0.1484], ["Ge", 0.25, 0.5, 0.1484], ["Ge", 0.5, 0.25, 0.1484], ["Ge", 0.75, 0.0, 0.1484], ["Ge", 0.5, 0.75, 0.1484], ["Ge", 0.75, 0.5, 0.1484], ["Ge", 0.125, 0.125, 0.1113], ["Ge", 0.375, 0.375, 0.1113], ["Ge", 0.125, 0.625, 0.1113], ["Ge", 0.375, 0.875, 0.1113], ["Ge", 0.625, 0.125, 0.1113], ["Ge", 0.875, 0.375, 0.1113], ["Ge", 0.625, 0.625, 0.1113], ["Ge", 0.875, 0.875, 0.1113], ["Ge", 0.003, 0.9988, 0.0734], ["Ge", 0.254, 0.2443, 0.0732], ["Ge", 0.0042, 0.4953, 0.0734], ["Ge", 0.2533, 0.749, 0.0735], ["Ge", 0.5002, 0.9991, 0.0719], ["Ge", 0.753, 0.2489, 0.0725], ["Ge", 0.5076, 0.4952, 0.0745], ["Ge", 0.7497, 0.7522, 0.0748], ["Ge", 0.1278, 0.3656, 0.036], ["Ge", 0.3789, 0.1245, 0.0326], ["Ge", 0.1361, 0.8801, 0.0359], ["Ge", 0.3868, 0.6245, 0.039], ["Ge", 0.6343, 0.3776, 0.0347], ["Ge", 0.8796, 0.124, 0.0355], ["Ge", 0.6287, 0.8737, 0.0354], ["Ge", 0.881, 0.6308, 0.0395], ["Ge", 0.0176, 0.227, 0.9963], ["Ge", 0.2337, 0.0181, 0.9938], ["Ge", 0.9928, 0.767, 0.0021], ["Ge", 0.2801, 0.4791, 0.0055], ["Ge", 0.4985, 0.2654, 0.9968], ["Ge", 0.7743, 0.9803, 0.9987], ["Ge", 0.5193, 0.7303, 0.999], ["Ge", 0.7446, 0.5304, 0.0009], ["O", 0.5216, 0.1293, 0.5335], ["O", 0.0305, 0.8566, 0.4778], ["O", 0.0902, 0.9504, 0.6143], ["O", 0.262, 0.2581, 0.5855], ["Sr", 0.006, 0.9521, 0.9265], ["O", 0.2431, 0.6827, 0.5519], ["Sr", 0.3148, 0.17, 0.5284], ["Sr", 0.8708, 0.3802, 0.831], ["O", 0.1105, 0.1087, 0.9805], ["Sr", 0.3358, 0.6632, 0.6868], ["Sr", 0.4248, 0.5422, 0.7683], ["Sr", 0.0601, 0.8825, 0.6748], ["Sr", 0.8701, 0.7138, 0.7775], ["O", 0.8208, 0.2184, 0.7194], ["O", 0.7596, 0.3596, 0.8844], ["O", 0.3871, 0.3668, 0.3896], ["O", 0.4382, 0.1638, 0.658], ["O", 0.1214, 0.4803, 0.8962], ["O", 0.2047, 0.0067, 0.8231], ["O", 0.2076, 0.7601, 0.4133], ["O", 0.668, 0.6642, 0.893], ["O", 0.9615, 0.807, 0.5519], ["O", 0.0333, 0.7197, 0.9597], ["O", 0.275, 0.5107, 0.7257], ["Sr", 0.0779, 0.2703, 0.8836], ["O", 0.5245, 0.046, 0.4146], ["O", 0.3284, 0.9774, 0.4926], ["Sr", 0.3313, 0.3726, 0.9237], ["Sr", 0.4293, 0.9929, 0.701], ["Sr", 0.2512, 0.2083, 0.8073], ["Sr", 0.6406, 0.2047, 0.6831], ["Sr", 0.7988, 0.1975, 0.9196], ["O", 0.8496, 0.5912, 0.8276], ["Sr", 0.1539, 0.3729, 0.4484], ["Sr", 0.2594, 0.98, 0.4343], ["O", 0.989, 0.2882, 0.477], ["O", 0.2153, 0.4276, 0.5039], ["O", 0.522, 0.7062, 0.6536], ["Sr", 0.4667, 0.7202, 0.8871], ["O", 0.7311, 0.0155, 0.9561], ["O", 0.7627, 0.0163, 0.4856], ["Sr", 0.42, 0.6465, 0.6017], ["Sr", 0.0242, 0.6575, 0.8582], ["Sr", 0.6343, 0.4714, 0.9201], ["Sr", 0.1248, 0.4335, 0.7684], ["O", 0.5213, 0.7205, 0.8212], ["Sr", 0.5452, 0.2935, 0.438], ["O", 0.1936, 0.0555, 0.6866], ["O", 0.5601, 0.4982, 0.4126], ["O", 0.1531, 0.2359, 0.7475], ["O", 0.9685, 0.2836, 0.9566], ["Sr", 0.5653, 0.5, 0.672], ["Sr", 0.2805, 0.7993, 0.8203], ["Sr", 0.9919, 0.9575, 0.833], ["O", 0.6606, 0.3881, 0.4848], ["O", 0.0005, 0.9178, 0.7351], ["Sr", 0.6536, 0.6271, 0.4534], ["O", 0.8867, 0.8825, 0.3829], ["Sr", 0.5719, 0.8208, 0.7653], ["Sr", 0.0248, 0.211, 0.6996], ["O", 0.5161, 0.9406, 0.8872], ["O", 0.6618, 0.6508, 0.7343], ["O", 0.7278, 0.2216, 0.4128], ["O", 0.7265, 0.7704, 0.4149], ["Sr", 0.5478, 0.2511, 0.7774], ["Sr", 0.0039, 0.5642, 0.681], ["Sr", 0.7006, 0.7755, 0.681], ["Sr", 0.7119, 0.2001, 0.5211], ["Sr", 0.249, 0.0937, 0.6282], ["O", 0.7022, 0.3844, 0.7949], ["O", 0.0082, 0.4911, 0.5777], ["O", 0.3755, 0.8883, 0.3844], ["Sr", 0.3373, 0.2872, 0.7107], ["O", 0.2517, 0.7917, 0.8838], ["O", 0.2784, 0.2268, 0.8804], ["O", 0.4608, 0.7835, 0.9601], ["O", 0.8522, 0.6044, 0.4847], ["O", 0.9114, 0.825, 0.8865], ["Sr", 0.005, 0.7414, 0.4291], ["O", 0.3336, 0.8165, 0.7393], ["O", 0.4013, 0.1199, 0.7496], ["O", 0.0461, 0.0225, 0.4128], ["O", 0.2499, 0.2024, 0.4172], ["O", 0.1008, 0.0875, 0.5295], ["O", 0.5525, 0.3609, 0.7212], ["Sr", 0.0539, 0.5997, 0.5273], ["Sr", 0.9597, 0.0206, 0.5729], ["Sr", 0.8156, 0.0183, 0.7449], ["O", 0.3838, 0.3726, 0.9877], ["O", 0.4456, 0.5031, 0.8914], ["O", 0.8116, 0.5157, 0.9599], ["Sr", 0.1686, 0.8783, 0.5257], ["Sr", 0.2476, 0.7384, 0.9432], ["O", 0.158, 0.6901, 0.6588], ["Sr", 0.5267, 0.9413, 0.5045], ["O", 0.6327, 0.6311, 0.9835], ["Sr", 0.1962, 0.0168, 0.7495], ["O", 0.2689, 0.9635, 0.9522], ["O", 0.8852, 0.8727, 0.9847], ["Sr", 0.0326, 0.7314, 0.6062], ["O", 0.5034, 0.5011, 0.5631], ["O", 0.0574, 0.7778, 0.8077], ["O", 0.3945, 0.3676, 0.8003], ["O", 0.5398, 0.2298, 0.9542], ["Sr", 0.1846, 0.4298, 0.6158], ["O", 0.0322, 0.3624, 0.6551], ["O", 0.8737, 0.3812, 0.3859], ["Sr", 0.3703, 0.5625, 0.5187], ["Sr", 0.4764, 0.3185, 0.6046], ["Sr", 0.5168, 0.9961, 0.9446], ["O", 0.7628, 0.9015, 0.7969], ["Sr", 0.2825, 0.4648, 0.8475], ["O", 0.6424, 0.9547, 0.7125], ["Sr", 0.31, 0.0151, 0.8799], ["O", 0.9523, 0.0975, 0.8874], ["O", 0.6711, 0.3574, 0.6385], ["O", 0.9701, 0.5578, 0.742], ["Sr", 0.0534, 0.2983, 0.5387], ["Sr", 0.8496, 0.4101, 0.4528], ["O", 0.0875, 0.3397, 0.825], ["O", 0.867, 0.2204, 0.5653], ["Sr", 0.8676, 0.3606, 0.6129], ["O", 0.3827, 0.4798, 0.6387], ["Sr", 0.0254, 0.4948, 0.9491], ["Sr", 0.7996, 0.7317, 0.9333], ["Sr", 0.9869, 0.074, 0.4747], ["Sr", 0.6445, 0.5416, 0.8369], ["Sr", 0.1459, 0.7068, 0.754], ["Sr", 0.6807, 0.5367, 0.5324], ["O", 0.2308, 0.5332, 0.9658], ["O", 0.8944, 0.73, 0.6563], ["O", 0.5904, 0.716, 0.5061], ["O", 0.2452, 0.5996, 0.8013], ["Sr", 0.6953, 0.8477, 0.8544], ["Sr", 0.838, 0.8116, 0.5042], ["Sr", 0.733, 0.004, 0.4245], ["Sr", 0.7602, 0.4384, 0.7402], ["O", 0.0293, 0.5233, 0.4156]]}, "structure_after_r2scan": {"lattice_angstrom": [[11.361, 0.0, 0.0], [0.0, 11.361, 0.0], [0.0, 0.0, 38.276]], "sites_fractional": [["Ge", 0.9895, 0.9954, 0.3691], ["Ge", 0.2734, 0.2498, 0.3742], ["Ge", 0.9843, 0.476, 0.3714], ["Ge", 0.2589, 0.7712, 0.3711], ["Ge", 0.4778, 0.9809, 0.3753], ["Ge", 0.759, 0.2707, 0.3697], ["Ge", 0.4812, 0.4719, 0.3718], ["Ge", 0.7694, 0.7742, 0.3691], ["Ge", 0.1296, 0.3658, 0.337], ["Ge", 0.3798, 0.1201, 0.3348], ["Ge", 0.1286, 0.8811, 0.3325], ["Ge", 0.3718, 0.6224, 0.3378], ["Ge", 0.6203, 0.3755, 0.3324], ["Ge", 0.8711, 0.1282, 0.3336], ["Ge", 0.6195, 0.8768, 0.3352], ["Ge", 0.8785, 0.6238, 0.3353], ["Ge", 0.0014, 0.2501, 0.2973], ["Ge", 0.2524, 0.0035, 0.296], ["Ge", 0.0011, 0.7511, 0.2972], ["Ge", 0.2479, 0.4987, 0.2986], ["Ge", 0.4997, 0.2469, 0.2964], ["Ge", 0.7464, 0.0005, 0.2971], ["Ge", 0.4975, 0.746, 0.2983], ["Ge", 0.7502, 0.5019, 0.2971], ["Ge", 0.125, 0.125, 0.2597], ["Ge", 0.375, 0.375, 0.2597], ["Ge", 0.125, 0.625, 0.2597], ["Ge", 0.375, 0.875, 0.2597], ["Ge", 0.625, 0.125, 0.2597], ["Ge", 0.875, 0.375, 0.2597], ["Ge", 0.625, 0.625, 0.2597], ["Ge", 0.875, 0.875, 0.2597], ["Ge", 0.0, 0.0, 0.2226], ["Ge", 0.25, 0.25, 0.2226], ["Ge", 0.0, 0.5, 0.2226], ["Ge", 0.25, 0.75, 0.2226], ["Ge", 0.5, 0.0, 0.2226], ["Ge", 0.75, 0.25, 0.2226], ["Ge", 0.5, 0.5, 0.2226], ["Ge", 0.75, 0.75, 0.2226], ["Ge", 0.125, 0.375, 0.1855], ["Ge", 0.375, 0.125, 0.1855], ["Ge", 0.125, 0.875, 0.1855], ["Ge", 0.375, 0.625, 0.1855], ["Ge", 0.625, 0.375, 0.1855], ["Ge", 0.875, 0.125, 0.1855], ["Ge", 0.625, 0.875, 0.1855], ["Ge", 0.875, 0.625, 0.1855], ["Ge", 0.0, 0.25, 0.1484], ["Ge", 0.25, 0.0, 0.1484], ["Ge", 0.0, 0.75, 0.1484], ["Ge", 0.25, 0.5, 0.1484], ["Ge", 0.5, 0.25, 0.1484], ["Ge", 0.75, 0.0, 0.1484], ["Ge", 0.5, 0.75, 0.1484], ["Ge", 0.75, 0.5, 0.1484], ["Ge", 0.125, 0.125, 0.1113], ["Ge", 0.375, 0.375, 0.1113], ["Ge", 0.125, 0.625, 0.1113], ["Ge", 0.375, 0.875, 0.1113], ["Ge", 0.625, 0.125, 0.1113], ["Ge", 0.875, 0.375, 0.1113], ["Ge", 0.625, 0.625, 0.1113], ["Ge", 0.875, 0.875, 0.1113], ["Ge", 0.9989, 0.0012, 0.0739], ["Ge", 0.2511, 0.2479, 0.0738], ["Ge", 0.0017, 0.4979, 0.0738], ["Ge", 0.2495, 0.7514, 0.0739], ["Ge", 0.498, 0.0017, 0.073], ["Ge", 0.7502, 0.2507, 0.0725], ["Ge", 0.5049, 0.4972, 0.0744], ["Ge", 0.7484, 0.7519, 0.0751], ["Ge", 0.1233, 0.3686, 0.0364], ["Ge", 0.3764, 0.1287, 0.0343], ["Ge", 0.1282, 0.8811, 0.0365], ["Ge", 0.3793, 0.6248, 0.0392], ["Ge", 0.6293, 0.3782, 0.0341], ["Ge", 0.8745, 0.1241, 0.0352], ["Ge", 0.6233, 0.8739, 0.037], ["Ge", 0.877, 0.6297, 0.0389], ["Ge", 0.0139, 0.2295, 0.9971], ["Ge", 0.2291, 0.0238, 0.9974], ["Ge", 0.9831, 0.7711, 0.0019], ["Ge", 0.273, 0.4811, 0.0048], ["Ge", 0.4884, 0.2702, 0.9966], ["Ge", 0.7652, 0.9785, 0.9995], ["Ge", 0.5129, 0.7329, 0.0004], ["Ge", 0.7378, 0.5321, 0.0001], ["O", 0.5017, 0.1477, 0.5145], ["O", 0.0296, 0.8632, 0.4719], ["O", 0.0672, 0.9361, 0.6104], ["O", 0.2259, 0.2665, 0.5836], ["Sr", 0.0217, 0.9166, 0.9165], ["O", 0.2049, 0.6662, 0.549], ["Sr", 0.2892, 0.173, 0.5241], ["Sr", 0.8316, 0.369, 0.8274], ["O", 0.1155, 0.12, 0.9821], ["Sr", 0.2872, 0.6579, 0.6831], ["Sr", 0.3925, 0.5288, 0.7641], ["Sr", 0.0249, 0.877, 0.6719], ["Sr", 0.8339, 0.7081, 0.7738], ["O", 0.7774, 0.2136, 0.7196], ["O", 0.77, 0.3434, 0.8865], ["O", 0.3819, 0.3581, 0.3881], ["O", 0.3971, 0.1597, 0.656], ["O", 0.111, 0.4755, 0.8964], ["O", 0.1757, 0.9975, 0.8209], ["O", 0.1807, 0.7499, 0.4091], ["O", 0.644, 0.6581, 0.8924], ["O", 0.933, 0.8027, 0.5468], ["O", 0.0276, 0.7239, 0.9603], ["O", 0.2449, 0.5026, 0.7225], ["Sr", 0.0486, 0.2713, 0.8824], ["O", 0.5282, 0.0292, 0.4159], ["O", 0.2997, 0.9713, 0.4914], ["Sr", 0.3083, 0.3782, 0.9208], ["Sr", 0.3998, 0.9813, 0.6971], ["Sr", 0.2041, 0.2018, 0.8037], ["Sr", 0.6005, 0.2057, 0.6818], ["Sr", 0.7998, 0.177, 0.9211], ["O", 0.8054, 0.5808, 0.8234], ["Sr", 0.1278, 0.3487, 0.4471], ["Sr", 0.2081, 0.9555, 0.4365], ["O", 0.9564, 0.2879, 0.4788], ["O", 0.2029, 0.3877, 0.5017], ["O", 0.4775, 0.7105, 0.6526], ["Sr", 0.4453, 0.7169, 0.8874], ["O", 0.7099, 0.0084, 0.9581], ["O", 0.7543, 0.0231, 0.4813], ["Sr", 0.3807, 0.6504, 0.5998], ["Sr", 0.9729, 0.637, 0.8557], ["Sr", 0.6293, 0.4587, 0.9165], ["Sr", 0.0959, 0.4353, 0.7662], ["O", 0.4917, 0.7279, 0.8227], ["Sr", 0.5266, 0.2919, 0.4423], ["O", 0.1274, 0.0689, 0.6826], ["O", 0.548, 0.4946, 0.4119], ["O", 0.1127, 0.234, 0.7463], ["O", 0.9604, 0.2851, 0.9579], ["Sr", 0.5219, 0.5026, 0.6722], ["Sr", 0.2377, 0.7896, 0.8248], ["Sr", 0.962, 0.9507, 0.8298], ["O", 0.6453, 0.4072, 0.4835], ["O", 0.9683, 0.8891, 0.7346], ["Sr", 0.6398, 0.6277, 0.4514], ["O", 0.8866, 0.8778, 0.3799], ["Sr", 0.54, 0.8172, 0.7645], ["Sr", 0.9805, 0.2231, 0.6981], ["O", 0.4979, 0.9358, 0.8874], ["O", 0.6275, 0.6454, 0.7331], ["O", 0.7095, 0.229, 0.4114], ["O", 0.7324, 0.7638, 0.4134], ["Sr", 0.5054, 0.2395, 0.7749], ["Sr", 0.9475, 0.568, 0.6792], ["Sr", 0.66, 0.7737, 0.6787], ["Sr", 0.701, 0.2071, 0.5167], ["Sr", 0.2062, 0.0995, 0.6262], ["O", 0.651, 0.3772, 0.7954], ["O", 0.9599, 0.4919, 0.5743], ["O", 0.3622, 0.8811, 0.388], ["Sr", 0.2975, 0.28, 0.7091], ["O", 0.2154, 0.8183, 0.8901], ["O", 0.253, 0.2307, 0.8781], ["O", 0.4586, 0.7824, 0.9606], ["O", 0.851, 0.6145, 0.4762], ["O", 0.8808, 0.8108, 0.8845], ["Sr", 0.9777, 0.7213, 0.4299], ["O", 0.2798, 0.8221, 0.7292], ["O", 0.3623, 0.1105, 0.7446], ["O", 0.0116, 0.0471, 0.4112], ["O", 0.2389, 0.192, 0.4149], ["O", 0.0755, 0.084, 0.5298], ["O", 0.5137, 0.3585, 0.7203], ["Sr", 0.0104, 0.6035, 0.5248], ["Sr", 0.9311, 0.0139, 0.5716], ["Sr", 0.7842, 0.0083, 0.7416], ["O", 0.3762, 0.3776, 0.9859], ["O", 0.4323, 0.4967, 0.8865], ["O", 0.797, 0.5189, 0.9583], ["Sr", 0.1461, 0.8742, 0.5266], ["Sr", 0.2428, 0.748, 0.9478], ["O", 0.111, 0.665, 0.6521], ["Sr", 0.5062, 0.9549, 0.4902], ["O", 0.626, 0.6347, 0.9855], ["Sr", 0.16, 0.0122, 0.7437], ["O", 0.2756, 0.9662, 0.9577], ["O", 0.8747, 0.8731, 0.985], ["Sr", 0.9885, 0.7252, 0.6031], ["O", 0.4755, 0.5093, 0.5617], ["O", 0.0231, 0.7657, 0.8097], ["O", 0.3466, 0.3549, 0.7945], ["O", 0.5314, 0.2284, 0.9549], ["Sr", 0.1396, 0.4449, 0.6164], ["O", 0.9813, 0.3721, 0.6529], ["O", 0.8629, 0.3808, 0.383], ["Sr", 0.3298, 0.5382, 0.5186], ["Sr", 0.4335, 0.3254, 0.6051], ["Sr", 0.4978, 0.9988, 0.9445], ["O", 0.729, 0.8953, 0.7938], ["Sr", 0.2544, 0.4535, 0.8441], ["O", 0.6065, 0.9473, 0.7118], ["Sr", 0.2964, 0.0235, 0.8753], ["O", 0.9477, 0.0805, 0.8866], ["O", 0.6287, 0.3606, 0.6383], ["O", 0.9364, 0.5527, 0.7408], ["Sr", 0.0312, 0.2952, 0.5407], ["Sr", 0.8304, 0.4131, 0.4501], ["O", 0.0518, 0.3441, 0.8239], ["O", 0.8398, 0.2108, 0.5651], ["Sr", 0.8244, 0.3591, 0.6103], ["O", 0.3432, 0.4841, 0.6366], ["Sr", 0.0131, 0.4995, 0.9482], ["Sr", 0.7654, 0.7418, 0.9334], ["Sr", 0.9667, 0.0748, 0.4761], ["Sr", 0.6003, 0.5422, 0.8341], ["Sr", 0.1087, 0.7109, 0.7533], ["Sr", 0.6509, 0.5505, 0.5333], ["O", 0.2198, 0.5384, 0.9659], ["O", 0.8536, 0.7423, 0.6531], ["O", 0.6003, 0.7349, 0.5027], ["O", 0.2212, 0.5976, 0.7992], ["Sr", 0.6678, 0.8416, 0.8519], ["Sr", 0.8095, 0.8177, 0.4992], ["Sr", 0.7408, 0.0124, 0.4203], ["Sr", 0.7185, 0.4308, 0.7406], ["O", 0.0233, 0.5094, 0.4144]]}, "definitions": "The barrier for holes is the channel's valence edge less the insulator's, and that for electrons is the insulator's conduction edge less the channel's. By our own rule, the glass's valence edge passes over one filled level for every 20 anions, which in oxides usually puts it 0.2 to 0.7 eV under the highest, and with nitrogen can put it further. Its conduction edge passes over up to as many empty levels that are spread over fewer than ten atoms.", "run_times": ["r²SCAN and HSE06 on the channel's crystal in our DFT code (8 atoms): 44 s on 16 vCPUs (Intel Xeon).", "melt, quench and vibrations of the glass with PET-MAD, 6 runs (100 atoms): 852 to 1,405 s each on 4 vCPUs (AMD EPYC, Intel Xeon).", "r²SCAN relaxation of the glass in our DFT code, 6 runs (100 atoms): 129 to 1,080 s each on 16 vCPUs (AMD EPYC, Intel Xeon).", "levels of the glass in our DFT code, once with HSE06 and twice with dielectric-dependent PBE0, 6 runs (100 atoms): 289 to 394 s each on 16 vCPUs (AMD EPYC, Intel Xeon).", "melt and quench of the insulator on the channel with PET-MAD, 10 runs (226 atoms): 949 to 1,374 s each on 16 vCPUs (AMD EPYC).", "r²SCAN relaxation of the stack in our DFT code, 10 runs (226 atoms): 294 to 856 s each on 16 vCPUs (AMD EPYC, Intel Xeon)."]}